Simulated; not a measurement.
{"formula": "K3V5O14", "space_group": "P31m", "property": "Bader charges", "method": {"name": "r²SCAN, with Bader's analysis of the density", "program": "our DFT code", "known_error": "In our tests on over 100 crystals, our DFT code's and VASP's mean charges of an element differed by 0.01 e in the median, and by about 0.3 e at most, in perchlorates, where our DFT code's match a calculation with all the electrons."}, "notes": ["Sites are numbered by element in the order of the structure's list, and are given only where an element's atoms differ by 0.05 e or more.", "A Bader charge is not an oxidation state: in a salt it's usually smaller, and in an alloy it also counts how the atoms share the space.", "Our own script averages the atoms' charges, and gives any maximum of the density on a bond between two like atoms of a non-metal or metalloid to those atoms.", "The remaining notes are on the crystal's structure and ground state.", "In our tests on thirteen oxides of pentavalent V, the gap in r²SCAN was from 13% narrower than the measured one to 30% wider, and more often wider."], "structure": {"cell": {"a": 8.645, "c": 5.063}, "sites": [["K", "3c", 0.3909, 0, 0], ["V", "2b", "1/3", "2/3", 0.4677], ["V", "3c", 0.7712, 0, 0.4791], ["O", "2b", "1/3", "2/3", 0.7893], ["O", "3c", 0.1685, 0, 0.4097], ["O", "3c", 0.7512, 0, 0.7929], ["O", "6d", 0.1684, 0.7071, 0.3498]], "relaxed_in": "r²SCAN", "starting_structure": "a measured one from the Crystallography Open Database"}, "values": {"mean_charges_e": {"K": 0.9, "V": 2.29, "O": -1.01}, "charges_of_unlike_sites_e": {"V1": 2.25, "V2": 2.32, "O1": -0.96, "O2": -1.04, "O3": -0.83, "O4": -1.1}, "mean_basin_volumes_Å3": {"K": 19.9, "V": 7.3, "O": 16.4}}, "ground_state": {"method": "r²SCAN", "program": "our DFT code", "energy_above_hull_meV_per_atom": 0, "magnetic_order": "none"}, "run_times": {"this_property": ["Our DFT code, r²SCAN single point with Bader charges (22 atoms, 200 k-points): 21 s on 16 vCPUs (AMD EPYC)."]}}